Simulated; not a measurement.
{"formula": "HfNiPtIn", "space_group": "F-43m", "property": "relaxed structure and formation energy", "method": {"name": "r²SCAN", "program": "dft", "known_error": "On alloys and other crystals with few anions or none in our tests, it missed measured formation enthalpies by 0.05 eV per atom and volumes by 1.5% on average. Its competing phases and elements may have used any of our builds. Put on one zero, their energies agreed within 0.13 meV per atom in nine of ten, but about one magnetic run in fifty ended in another state."}, "notes": ["A learned potential took the relaxation's first steps, and DFT finished it. No distortion of lower symmetry was looked for, except any that an order of spins or orbitals brings, so the crystal may be unstable against one.", "The values with spin–orbit coupling rest on a further run, with no atom moved. All the others leave it out.", "The hull is built from a list of measured and predicted phases of these elements, in the same method. Most of those were relaxed by a learned potential and then loosely by DFT, which in a few left the potential's cell as it was.", "In our tests the cohesive energies of 22 transition metals missed by 0.4 eV per atom on average, and a compound carries its elements' errors in proportion.", "The states at the Fermi level are averaged over about 0.1 eV.", "The formation energy is relative to hcp Hf, ferromagnetic fcc Ni, fcc Pt and tetragonal In.", "Our list of phases has no other structure of this formula, so none was compared."], "structure": {"cell": {"a": 6.427}, "sites": [["Hf", "4a", 0, 0, 0], ["Ni", "4c", 0.25, 0.25, 0.25], ["Pt", "4d", 0.75, 0.75, 0.75], ["In", "4b", 0.5, 0.5, 0.5]], "relaxed_in": "r²SCAN", "before_relaxation": {"source": "a calculated one from the Open Quantum Materials Database", "space_group": "F-43m", "cell": {"a": 6.437}, "sites": [["Hf", "4a", 0, 0, 0], ["Ni", "4c", 0.25, 0.25, 0.25], ["Pt", "4d", 0.75, 0.75, 0.75], ["In", "4b", 0.5, 0.5, 0.5]]}}, "values": {"formation_energy_eV_per_atom": -0.669, "energy_above_hull_meV_per_atom": 80, "cohesive_energy_eV_per_atom": 5.44, "band_gap_eV": 0.0, "states_at_fermi_level_per_eV_per_atom": 0.58, "unenhanced_sommerfeld_coefficient_mJ_per_K2_per_mol_of_atoms": 1.36, "density_g_per_cm3": 13.69, "volume_Å3_per_atom": 16.59, "magnetic_order": "none", "formation_energy_with_spin_orbit_eV_per_atom": -0.663, "band_gap_with_spin_orbit_eV": 0.0, "states_at_fermi_level_with_spin_orbit_per_eV_per_atom": 0.58, "dimensions_of_bonding": 3, "is_polar": false, "nearest_neighbours_Å": {"Hf–Ni": 2.78, "Hf–Pt": 2.78, "Ni–In": 2.78}, "neighbours": {"Hf": "4 Ni at 2.78 Å, 4 Pt at 2.78 Å and 6 In at 3.21 Å", "Ni": "4 Hf at 2.78 Å, 4 In at 2.78 Å and 6 Pt at 3.21 Å", "Pt": "4 Hf at 2.78 Å, 4 In at 2.78 Å and 6 Ni at 3.21 Å", "In": "4 Ni at 2.78 Å, 4 Pt at 2.78 Å and 6 Hf at 3.21 Å"}, "lowest_mixture_of_other_formulas": [{"formula": "Hf2Pt2In", "space_group": "P4_2/mnm", "share_of_atoms": 0.417, "formation_energy_eV_per_atom": -1.033, "structure_is_by_analogy": true}, {"formula": "HfNi3", "space_group": "R-3m", "share_of_atoms": 0.333, "formation_energy_eV_per_atom": -0.498, "structure_is_from": "the Materials Project"}, {"formula": "PtIn2", "space_group": "Fm-3m", "share_of_atoms": 0.25, "formation_energy_eV_per_atom": -0.608, "structure_is_from": "the Materials Project"}], "energy_above_that_mixture_meV_per_atom": 80}, "notes_on_the_results": {"notes": ["No lower state came from starting with parallel or opposed spins."]}, "run_times": {"relaxation_and_ground_state": ["The learned potential PET-OMat, first guess at the structure, which DFT may not use (4 atoms): 10 s on 4 vCPUs (Intel Xeon).", "r²SCAN single point, 7 runs: from 6 s (4 atoms, 8×8×8 k-mesh, light settings) to 27 s (8 atoms, 256 k-points, spin-polarised, light settings) on 4 vCPUs (AMD EPYC), summing to 92 s.", "r²SCAN relaxation, 2 runs (4 atoms, 4 steps): 11 s (8×8×8 k-mesh) and 20 s (15×15×15 k-mesh) on 4 vCPUs (AMD EPYC).", "r²SCAN single point with band energies (4 atoms, 9×9×9 k-mesh, bands at 132 k-points): 14 s on 4 vCPUs (AMD EPYC).", "r²SCAN single point with density of states (4 atoms, 13×13×13 k-mesh): 17 s on 4 vCPUs (AMD EPYC).", "r²SCAN+SOC single point with density of states (4 atoms, 13×13×13 k-mesh): 15 s on 16 vCPUs (AMD EPYC).", "Together these used 15 vCPU-minutes."]}}